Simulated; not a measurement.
{"formula": "Ba2MnZrS5", "space_group": "Cmc2_1", "property": "magnetic ordering temperature, exchange couplings and magnons", "method": {"name": "r²SCAN linear response, with a classical Monte Carlo", "program": "The DFT code and UppASD 6.0.2"}, "notes": ["The spins are turned slightly, with all the electrons free to relax, and the energy is mapped on E = −Σ J e·e over pairs of unit vectors, so a positive J favours parallel spins.", "The magnons are from linear spin-wave theory without anisotropy.", "The Curie–Weiss temperature is much rougher than an ordering temperature, and can have the wrong sign where couplings compete.", "A coupling's neighbours are the number of such pairs that an atom of its first site has, on average.", "With the same couplings, quantum spins S would have mean-field and Curie–Weiss temperatures (S + 1)/S times as large as these classical ones.", "An element's sites are numbered as they come in the structure.", "The remaining notes are on the crystal's structure and ground state.", "Without a U, the gap in r²SCAN+rVV10 of a compound with moments on an open d shell can be several times too narrow.", "r²SCAN+rVV10 can choose the wrong magnetic order, or give one to a crystal that really has none."], "caution": "Some of these results are doubtful; see the notes after them.", "values": {"neel_temperature_K": 35, "mean_field_temperature_K": 206, "curie_weiss_temperature_K": -206, "model_keeps_the_order": true, "magnon_bandwidth_meV": 22, "fastest_magnon_speed_km_per_s": 13, "slowest_magnon_speed_km_per_s": 0.27, "mean_spins_with_what_they_induce_μB": {"Mn": 4.93}, "chief_couplings": [{"pair": "Mn–Mn", "distance_Å": 4.0, "neighbours": 2, "spins": "opposed", "J_meV": -25.4}, {"pair": "Mn–Mn", "distance_Å": 7.78, "neighbours": 4, "spins": "opposed", "J_meV": -0.49}, {"pair": "Mn–Mn", "distance_Å": 9.09, "neighbours": 4, "spins": "half opposed", "J_meV": -0.22}]}, "structure": {"cell": {"a": 4.003, "b": 17.737, "c": 12.677}, "sites": [["Ba", "4a", 0, 0.1101, 0], ["Ba", "4a", 0, 0.1279, 0.3745], ["Mn", "4a", 0, 0.4409, 0.2395], ["Zr", "4a", 0, 0.2081, 0.6681], ["S", "4a", 0, 0.0614, 0.6382], ["S", "4a", 0, 0.2867, 0.0357], ["S", "4a", 0, 0.3079, 0.3062], ["S", "4a", 0, 0.3472, 0.6835], ["S", "4a", 0, 0.5004, 0.4025]], "relaxed_in": "r²SCAN+rVV10", "starting_structure": "a calculated one from the Alexandria database"}, "ground_state": {"method": "r²SCAN+rVV10", "program": "dft", "energy_above_hull_meV_per_atom": 30, "magnetic_order": "antiferromagnetic"}, "notes_on_the_results": {"notes": ["In this calculation it is an insulator. The moment on S5 (0.11 μB) counts as induced, and not as a spin. Induced moments are by Hirshfeld's partitioning.", "All of one atom's couplings add up to: Mn +53.2 meV. In such a sum each counts as positive where it favours this order. The model fades them out between 7 and 14 Å, and each sum is of the faded ones, though the chief couplings are given whole. In the model, parallel spins lie 53 meV per spin above this order, with the structure held.", "This order isn't quite stable in the model, but cooling it in UppASD finds nothing that is lower by a thousandth of its energy.", "In one direction its order has next to no stiffness, since its layers or chains are hardly coupled or since couplings cancel, and a lone layer or chain of such spins never quite orders. So the Monte Carlo's figure is only an estimate: the temperature at which the order spreads across the finite sample that was simulated, or across one of its layers. Whether and where the real crystal orders would depend on its anisotropy and on quantum fluctuations, which are left out.", "The response is on a k-mesh of 24 points, with a smearing of 0.05 eV.", "For Cr, Mn, Fe and Ni, r²SCAN's couplings are usually too strong (judging by Alaei et al., arXiv:2504.15764). Classical spins order too low, which partly hides that in the temperature."]}, "run_times": {"this_property": ["r²SCAN single point (36 atoms, 20 k-points, spin-polarised, light settings): 18 s on 16 vCPUs (AMD EPYC).", "r²SCAN single point with exchange couplings (36 atoms, 24 k-points, spin-polarised): 10 min on 16 vCPUs (Intel Xeon).", "UppASD, classical Heisenberg Monte Carlo temperature scan with the model's ground state and spin waves (4 spins and 108 couplings per cell, supercells of some thousands of spins): 93 s on 2 vCPUs (AMD EPYC).", "UppASD, classical Heisenberg Monte Carlo temperature scan with the model's ground state and spin waves, repeated with runs 16 times as long (4 spins and 108 couplings per cell, supercells of some thousands of spins): 7.5 min on 4 vCPUs (AMD EPYC).", "Together these used 3.4 vCPU-hours."]}}